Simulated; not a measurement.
{"formula": "Y8Si11", "space_group": "Imm2", "property": "surface energy and work function", "of": {"face": "(0 1 3)", "terminations": ["Si, with Y at 0.74 Å beneath it as cut", "Y, with Si at 0.24 Å and Si at 0.59 Å beneath it as cut"]}, "method": {"name": "r²SCAN on a slab", "program": "dft", "known_error": "In our r²SCAN tests, work functions were 0.2 eV too low on average and up to 0.7 (37 faces of 16 crystals), and five elements' mean surface energies within 21% of measurement; compounds' are untested."}, "notes": ["Those differ slightly, which adds to the error of any difference between the runs, and can by itself fail a check.", "The surface stress is rough: in our test on one face of a metal, it went from 0.8 to 1.9 N/m with the mesh and the thickness.", "The slab's two sides differ, so its energy and stress are their means, and any pair of numbers is in the order of the terminations.", "The slab is bare and stoichiometric. A learned potential (PET-OMat) chose its cut and starting positions, from which r²SCAN relaxed it, with its middle held. A reconstruction may have been missed, and no other thickness was tried."], "structure": {"cell": {"a": 4.233, "b": 7.671, "c": 24.01}, "sites": [["Y", "2a", 0, 0, 0], ["Y", "2a", 0, 0, 0.2731], ["Y", "2b", 0, 0.5, 0.0046], ["Y", "2b", 0, 0.5, 0.2754], ["Y", "4d", 0, 0.2503, 0.8717], ["Y", "4d", 0, 0.2565, 0.1437], ["Si", "2a", 0, 0, 0.3973], ["Si", "2a", 0, 0, 0.5912], ["Si", "2a", 0, 0, 0.6893], ["Si", "2b", 0, 0.5, 0.3993], ["Si", "2b", 0, 0.5, 0.6805], ["Si", "4d", 0, 0.247, 0.4595], ["Si", "4d", 0, 0.256, 0.747], ["Si", "4d", 0, 0.2968, 0.5587]], "relaxed_in": "r²SCAN", "starting_structure": "a calculated one from the Open Quantum Materials Database", "slab": {"atoms": 38, "thickness_A": 11.1, "surface_cell": {"a": 4.23, "b": 16.76, "gamma": 82.7}}}, "values": {"mean_surface_energy_J_per_m2": 1.27, "work_function_eV": [3.95, 3.53], "mean_tensile_surface_stress_averaged_over_directions_N_per_m": 1.1, "outer_atoms_move_out_from_slab_middle_A": [{"Si": -0.13}, {"Y": -0.21}]}, "ground_state": {"method": "r²SCAN", "program": "dft", "energy_above_hull_meV_per_atom": 4, "magnetic_order": "none"}, "notes_on_the_results": {"notes": ["The cut breaks 22.7 Y–Si (2.92 to 3.26 Å), 7.1 Y–Y (3.67 to 3.71 Å) and 4.3 Si–Si (2.40 to 2.41 Å) bonds per nm², for the two new faces together.", "Another cut of this face gives 1.26 J/m², as the mean of its two sides."]}, "run_times": {"this_property": ["The learned potential PET-OMat, first guess at the structure, which DFT may not use (19 atoms): 11 s on 4 vCPUs (AMD EPYC).", "The learned potential PET-OMat, screening and relaxations of candidate slabs, 3 runs (at most 112 atoms): from 82 s (1 face) to 3.1 min (15 faces) on 16 vCPUs, summing to 7.0 min.", "r²SCAN relaxation in a fixed cell (19 atoms, 45 k-points, cell with vacuum, 5 steps): 52 s on 4 vCPUs (Intel Xeon 6975P-C).", "r²SCAN relaxation in a fixed cell (38 atoms, 27 k-points, cell with vacuum, 5 steps): 40 s on 16 vCPUs (AMD EPYC).", "r²SCAN single point, 2 runs (cell with vacuum): 3.2 min (19 atoms, 104 k-points) and 4.4 min (38 atoms, 65 k-points) on 4 vCPUs.", "r²SCAN single point (19 atoms, 624 k-points): 69 s on 16 vCPUs (AMD EPYC).", "r²SCAN single point (19 atoms, 585 k-points): 25 min on 4 vCPUs (Intel Xeon Platinum 8488C).", "r²SCAN relaxation in a fixed cell, 3 runs (cell with vacuum, 6 steps): from 49 s (38 atoms, 27 k-points) to 2.7 min (76 atoms, 15 k-points) on 16 vCPUs (AMD EPYC), summing to 4.4 min.", "r²SCAN single point, 5 runs: from 47 s (19 atoms, 624 k-points) to 3.0 min (76 atoms, 28 k-points, cell with vacuum) on 16 vCPUs (AMD EPYC), summing to 7.5 min.", "Together these used 7.8 vCPU-hours.", "These runs were for 5 cuts of its faces together."]}}